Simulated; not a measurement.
{"formula": "PrSn2", "space_group": "Cmmm", "property": "optical response and colour of a metal", "method": {"name": "r²SCAN", "program": "our DFT code", "known_error": "In our tests on 21 metals, its reflectance near 633 nm missed the measured one by 4 percentage points in the median, but by 19 to 28 in copper, TiN and AuAl₂, and in an earlier test by 38 in VN."}, "notes": ["The spectrum is that of independent particles, without local fields or spin–orbit coupling. The free electrons' damping isn't calculated, but taken as 0.1 eV. The transitions between bands are smeared by 0.1 eV, and their lifetimes, which would smooth peaks and dips, are left out.", "A reflectance is a flat surface's at normal incidence, and the colour is that of its mirror reflection in daylight. They and ε are means over polarisations. The film is free-standing and has that mean ε, and the sunlight is AM1.5G. The sphere is far smaller than the wavelength, and a value for a range is a mean over photon energy.", "The 4f electrons of Pr are held in the core, so every transition from or to them is missing.", "The lowest plasmon is taken as the first energy at which ε₁ rises through zero with an ε₂ under 2, or under 5 if that zero is sharp. The strongest peak of energy loss can lie far higher. Over 8 eV ε₁ often grazes zero, so the plasmon can be many eV wide, and another zero could have counted. Its energy hasn't been tested against measurement.", "The remaining notes are on the crystal's structure and ground state.", "Pr is calculated as trivalent, with its 4f electrons held in the core, so their moment and levels are left out. Its PAW file is pslibrary's, regenerated with an added f projector that was set by agreement with VASP.", "The ground state's values with spin–orbit coupling are our DFT code's without it, plus the changes that VASP finds in r²SCAN, since our DFT code can't add it with our PAW files that hold 4f electrons in the core."], "structure": {"cell": {"a": 4.484, "b": 16.769, "c": 4.571}, "sites": [["Pr", "4i", 0, 0.3574, 0], ["Sn", "2a", 0, 0, 0], ["Sn", "2c", 0.5, 0, 0.5], ["Sn", "4j", 0, 0.1912, 0.5]], "relaxed_in": "r²SCAN", "starting_structure": "a calculated one from the Materials Project"}, "values": {"unscreened_plasma_energy_of_free_electrons_eV": 4.38, "least_unscreened_plasma_energy_over_polarisations_eV": 3.57, "polarisation_of_plasmon_and_onset": "along a", "lowest_plasmon_eV": 13.51, "interband_onset_eV": null, "reflectance_percent": {"450 nm": 50, "550 nm": 52, "633 nm": 57, "650 nm": 57}, "permittivity_at_633_nm": {"ε1": -3.6, "ε2": 19}, "interband_ε2": {"0.5 eV": 61, "0.75 eV": 43, "1 eV": 39, "1.25 eV": 31, "1.5 eV": 24, "2 eV": 18, "3 eV": 15, "5 eV": 8.6}, "plasmonic_quality_−ε1/ε2_at_633_nm": 0.19, "colour_CIELAB": {"L*": 78, "a*": 2, "b*": 3, "C*": 3}, "sunlight_absorbed_by_an_opaque_piece_percent": 40, "daylight_through_a_10_nm_film_percent": 26, "width_of_hyperbolic_range_eV": 0.0, "absorption_of_a_small_sphere_in_water_um2_per_um3": {"400 to 700 nm": 16, "700 to 1350 nm": 5.2}, "mean_interband_ε2_from_800_to_2500_nm": 38}, "ground_state": {"method": "r²SCAN", "program": "our DFT code", "energy_above_hull_meV_per_atom": 0, "magnetic_order_without_4f_moments": "none"}, "notes_on_the_results": {"notes": ["The free electrons' plasma energy is 4.38 eV (4.9 along a, 3.6 along b and 4.6 along c). The plasmon is given for light polarised along a, where the crystal conducts best. That polarisation's ε₁ first rises through zero at 2.83 eV, but with an ε₂ of 15 that is too damped to count as a plasmon. The lowest zero that is sharp, or has little loss, is the plasmon at 13.51 eV.", "For light polarised along a, the ε₂ of the transitions between bands is already over 1 at 0.3 eV, the lowest energy that is looked at, so no onset is given. A clear window, in which it stays under 1 just above the plasmon, is looked for only where the plasmon lies under 5 eV.", "At 633 nm, depending on the polarisation, it reflects 60% along a, 54% along b and 55% along c, a contrast of 6 points.", "The absorption of a small sphere of it in water has no strong, clear peak between 0.5 and 5 eV, but rises to 61 μm² per μm³ by 5 eV. The sphere's plasmon needs ε₁ near −3.5 and a small ε₂.", "From 2.09 eV to 2.75 eV, ε₁ is negative for one polarisation and positive for another, and that is the widest of several such stretches. But to count as hyperbolic it has to be larger in size than ε₂ in both, and no such range is 0.05 eV wide. Within that stretch it comes nearest at 2.44 eV, where ε is −3.9 + 15i along a, 0.75 + 17i along b and −0.33 + 15i along c."]}, "run_times": {"this_property": ["Our DFT code, r²SCAN single point with independent-particle optics (6 atoms, 384 k-points, 58 empty bands): 15 min on 4 vCPUs (AMD EPYC)."]}}